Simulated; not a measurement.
{"formula": "Mg3Al2Si3O12", "space_group": "Ia-3d", "property": "the band gap in LAK, TASK, mTASK or HLE17, semilocal stand-ins for a hybrid", "method": {"name": "a meta-GGA made for gaps, starting from the crystal as relaxed in r²SCAN", "program": "VASP 6.6.1", "settings": {"functional": "mTASK"}, "run_in": "mTASK", "in_general": "Each meta-GGA is self-consistent on the ground state's structure and magnetic order, without spin–orbit coupling. In our tests against measured gaps, mean errors for s–p semiconductors and wide-gap insulators were: TASK +0.1 and −0.5 eV, mTASK +0.4 and +0.5, LAK −0.2 and −2.4, HLE17 −0.3 and −1.7, and r²SCAN −0.6 and −2.5. All were low for oxides with empty d shells, and TASK averaged −0.7 in oxides and fluorides. VASP gives the levels, and our own scripts find the band edges. Any check in GPAW calls Libxc through a wrapper of our own for LAK and HLE17, and makes some of its PAW files afresh."}, "values": {"band_gap_in_mTASK_in_eV": 8.12, "excess_of_the_least_direct_gap_over_the_band_gap_in_mTASK_in_eV": 0.07}, "structure": {"cell": {"a": 11.449}, "sites": [["Mg", "24c", 0.125, 0, 0.25], ["Al", "16a", 0, 0, 0], ["Si", "24d", 0.375, 0, 0.25], ["O", "96h", 0.033, 0.5506, 0.3467]], "relaxed_in": "r²SCAN", "starting_structure": "a measured one from the Crystallography Open Database"}, "notes_on_the_results": {"notes": ["Band gap in mTASK, by VASP, on the structure that r²SCAN gave: 8.12 eV, indirect, from H to Γ. The least direct gap is 8.19 eV, at Γ.", "Band gap in r²SCAN itself, by our DFT code in the ground state: 6.04 eV, indirect, from H to Γ."]}, "run_times": {"this_calculation": ["VASP, mTASK ground state and band-edge search (80 atoms, 3×3×3 k-mesh): 61 min on 16 vCPUs (AMD EPYC)."]}}